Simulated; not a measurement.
{"formula": "Rb4Zn7As7", "space_group": "Cmcm", "property": "plasma frequency and Fermi velocity", "method": {"name": "r²SCAN+rVV10", "program": "The DFT code and BoltzTraP2 26.3.1", "known_error": "In our tests on 28 metals, its plasma frequencies missed the measured ones by 13% in the median and were mostly too high, most of all in the magnets Fe and FeSn, at 1.7 and 2.6 times the measured."}, "notes": ["BoltzTraP2 interpolated the bands from 142 irreducible k-points. The sums over the Fermi surface are at 300 K, without spin–orbit coupling. The plasma frequency is Drude's, unscreened. All electrons are taken to have one mean free path λ, which isn't calculated. Correlations that make electrons heavier are left out."], "caution": "Some of these results are doubtful; see the notes after them.", "structure": {"cell": {"a": 4.074, "b": 24.891, "c": 17.58}, "sites": [["Rb", "4a", 0, 0, 0], ["Rb", "4c", 0, 0.2806, 0.25], ["Rb", "8f", 0, 0.1374, 0.1168], ["Zn", "4c", 0, 0.9873, 0.25], ["Zn", "8f", 0, 0.1519, 0.5999], ["Zn", "8f", 0, 0.2817, 0.034], ["Zn", "8f", 0, 0.4247, 0.1644], ["As", "4c", 0, 0.8879, 0.25], ["As", "8f", 0, 0.2528, 0.6048], ["As", "8f", 0, 0.3873, 0.0373], ["As", "8f", 0, 0.4728, 0.679]], "relaxed_in": "r²SCAN+rVV10", "starting_structure": "a measured one from the Crystallography Open Database"}, "values": {"plasma_frequency_eV": 1.93, "rms_fermi_velocity_1e5_m_per_s": 5.97, "resistivity_times_mean_free_path_1e-16_ohm_m2": 83.0, "lowest_plasma_frequency_eV": 0.14, "highest_plasma_frequency_eV": 3.3, "resistivity_times_mean_free_path_along_best_axis_1e-16_ohm_m2": 29.1, "resistivity_times_mean_free_path_along_worst_axis_1e-16_ohm_m2": null}, "ground_state": {"method": "r²SCAN+rVV10", "program": "dft", "energy_above_hull_meV_per_atom": 12, "magnetic_order": "none"}, "notes_on_the_results": {"notes": ["The plasma frequency is 3.30 eV along a, 0.50 along c and 0.14 along b, with a root mean square of 1.93. On their own k-mesh, these sums have 0.099 states per eV and atom at the Fermi level.", "The resistivity times λ is 29.1 × 10⁻¹⁶ Ω m² along a, 594 along c and 14000 along b, with a harmonic mean of 83.0. A product of over 999 isn't given as a value, since it is only rough, and the k-mesh's noise can make it far too low.", "A plasma frequency under 0.2 eV may be mostly the k-mesh's noise.", "Its free electrons move almost only along one direction. Such a metal often opens a gap by a Peierls distortion, which needs a larger cell or less symmetry than the relaxation allows."]}, "run_times": {"this_property": ["r²SCAN+rVV10 single point with band energies, 5 runs (36 atoms, 80 k-points): from 61 s (bands at 32 k-points) to 3.3 min (bands at 320 k-points) on 16 vCPUs, summing to 8.8 min.", "BoltzTraP2, band interpolation and Boltzmann transport, 3 runs (36 atoms, 10 bands): from 3 s (32 irreducible k-points) to 3 s (142 irreducible k-points) on 4 vCPUs (AMD EPYC), summing to 9 s.", "Together these used 2.3 vCPU-hours."]}}